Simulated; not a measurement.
{"formula": "CaBiCr2O8", "space_group": "F222", "property": "relaxed structure and formation energy", "method": {"name": "r²SCAN+U (U = 1 eV on Cr)", "program": "dft", "known_error": "On oxides and halides with a U in our tests, it missed measured formation enthalpies by 0.03 eV per atom and volumes by 1% on average. Its competing phases and elements may have used one too. Put on one zero, their energies agreed within 0.13 meV per atom in nine of ten, but about one magnetic run in fifty ended in another state."}, "notes": ["A learned potential took the relaxation's first steps, and DFT finished it. No distortion of lower symmetry was looked for, except any that an order of spins or orbitals brings, so the crystal may be unstable against one.", "The values with spin–orbit coupling rest on a further run, with no atom moved and the spins started along c. All the others leave it out. In our tests on four compounds of Pb, formation energies lay 0.12 eV per atom below measured enthalpies on average without the coupling, and 0.03 below with it.", "The hull is built from a list of measured and predicted phases of these elements, in the same method. Most of those were relaxed by a learned potential and then loosely by DFT, which in a few left the potential's cell as it was.", "The energies of the metals with a U, and of O₂, F₂ and Cl₂, each have a shift that is fitted to measured formation enthalpies.", "A label such as Cr1 counts that element's sites, in the structure's order.", "The formation energy is relative to fcc Ca, rhombohedral Bi, Cr's fitted energy and O₂'s fitted energy.", "Our list of phases has no other structure of this formula, so none was compared.", "r²SCAN+U can choose the wrong magnetic order, or give one to a crystal that really has none.", "With a U, an order of the d orbitals can distort a crystal far more than it really does."], "caution": "Some of these results are doubtful; see the notes after them.", "structure": {"cell": {"a": 6.337, "b": 10.206, "c": 10.271}, "sites": [["Ca", "4a", 0, 0, 0], ["Bi", "4d", 0.25, 0.25, 0.75], ["Cr", "4b", 0, 0, 0.5], ["Cr", "4c", 0.25, 0.25, 0.25], ["O", "16k", 0.0865, 0.1599, 0.1612], ["O", "16k", 0.1646, 0.0926, 0.5889]], "relaxed_in": "r²SCAN+U (U = 1 eV on Cr)", "before_relaxation": {"source": "a calculated one from the Alexandria database", "space_group": "I-4m2", "cell": {"a": 7.333, "c": 6.419}, "sites": [["Ca", "2a", 0, 0, 0], ["Bi", "2c", 0, 0.5, 0.25], ["Cr", "2b", 0, 0, 0.5], ["Cr", "2d", 0, 0.5, 0.75], ["O", "8i", 0.1839, 0, 0.6679], ["O", "8i", 0.3212, 0, 0.0888]]}}, "values": {"formation_energy_eV_per_atom": -2.028, "energy_above_hull_meV_per_atom": 49, "band_gap_eV": 0.0, "states_at_fermi_level_per_eV_per_atom": 0.14, "unenhanced_sommerfeld_coefficient_mJ_per_K2_per_mol_of_atoms": 0.34, "density_g_per_cm3": 4.81, "volume_Å3_per_atom": 13.84, "magnetic_order": "ferromagnetic", "kind_of_order_is_decided_in_this_method": true, "net_moment_μB_per_formula_unit": 1.0, "formation_energy_with_spin_orbit_eV_per_atom": -1.983, "band_gap_with_spin_orbit_eV": 0.0, "states_at_fermi_level_with_spin_orbit_per_eV_per_atom": 0.12, "dimensions_of_bonding": 3, "is_polar": false, "nearest_neighbours_Å": {"Cr–O": 1.66, "Bi–O": 2.37, "Ca–O": 2.39}, "neighbours": {"Ca": "8 O (4 at 2.39 and 4 at 2.50 Å) [distorted CaO₈ triangular dodecahedron]", "Bi": "8 O (4 at 2.37 and 4 at 2.50 Å)", "Cr1": "4 O at 1.68 Å [CrO₄ tetrahedron, angles 103 to 114°]", "Cr2": "4 O at 1.66 Å [CrO₄ tetrahedron, angles 103 to 113°]", "O1": "1 Cr at 1.66 Å, 1 Ca at 2.39 Å and 1 Bi at 2.50 Å", "O2": "1 Cr at 1.68 Å, 1 Bi at 2.37 Å and 1 Ca at 2.50 Å"}, "shortest_distances_of_other_pairs_Å": {"Ca–Cr": 3.17, "Bi–Cr": 3.17, "Ca–Bi": 3.95, "Cr–Cr": 3.95}, "lowest_mixture_of_other_formulas": [{"formula": "CaCrO4", "space_group": "I4_1/amd", "share_of_atoms": 0.5, "formation_energy_eV_per_atom": -2.456, "structure_is_from": "the Materials Project"}, {"formula": "Bi6Cr2O15", "space_group": "Ccc2", "share_of_atoms": 0.287, "formation_energy_eV_per_atom": -1.566, "structure_is_from": "the Materials Project"}, {"formula": "CrO2", "space_group": "P4_2/mnm", "share_of_atoms": 0.125, "formation_energy_eV_per_atom": -2.077, "structure_is_from": "the Materials Project"}, {"formula": "Bi2Cr4O15", "space_group": "P-1", "share_of_atoms": 0.087, "formation_energy_eV_per_atom": -1.592}], "energy_above_that_mixture_meV_per_atom": 49}, "notes_on_the_results": {"notes": ["The states at the Fermi level are averaged over about 0.1 eV. Its bands overlap so little that this average may be what gives it most of them, so they and the Sommerfeld coefficient are only rough.", "The crystal's structure is within 0.1 Å of space group I-4m2.", "The crystal's relaxation began in space group I-4m2 with 12 atoms in the primitive cell, and didn't keep that symmetry.", "Through its 8 O, Ca shares edges with 4 Bi and 2 Cr, and corners with 4 Cr. Through its 8 O, Bi shares edges with 4 Ca and 2 Cr, and corners with 4 Cr. Through its 4 O, Cr1 shares edges with 2 Ca, and corners with 4 Bi. Through its 4 O, Cr2 shares edges with 2 Bi, and corners with 4 Ca.", "Occupations of the d shells' natural orbitals, out of 1 for each spin, with U = 1 eV on Cr: Cr1, majority 0.79, 0.44, 0.43 × 2, 0.41 and minority 0.40, 0.39 × 2, 0.36, 0.30; Cr2, majority 0.63, 0.45, 0.44, 0.43 × 2 and minority 0.41 × 2, 0.40, 0.38, 0.34.", "The electrons with a U may settle in several states, and this is the lowest that a search found in this cell. The orbitals with a U have less symmetry than the starting structure, and the atoms were free to follow.", "It has no gap, as the valence and conduction bands overlap, by at least 0.05 eV.", "With spin–orbit coupling it has no gap, as the valence and conduction bands, of both spins together, overlap by at least 0.04 eV. Without it there is none, as they overlap by at least 0.05 eV. The two overlaps come from different k-points, so a change in them needn't all be the coupling's.", "The crystal comes out as a metal with its U, which suits insulators: a U favours moments, and an order of charges or orbitals that would open a gap can be missed."]}, "run_times": {"relaxation_and_ground_state": ["The learned potential PET-OMat, first guess at the structure, which DFT may not use (12 atoms): 9 s on 4 vCPUs (AMD EPYC).", "r²SCAN+U single point, 17 runs (12 atoms): from 10 s (5×5×5 k-mesh, light settings) to 35 s (192 k-points, spin-polarised, light settings) on 4 vCPUs (AMD EPYC), summing to 5.8 min.", "r²SCAN+U single point, 10 runs (spin-polarised): from 14 s (24 atoms, 48 k-points, light settings) to 3.0 min (48 atoms, 128 k-points) on 16 vCPUs, summing to 6.7 min.", "r²SCAN+U search for the lowest filling of the orbitals, 3 runs (12 atoms, 3×3×3 k-mesh, spin-polarised, light settings): 14 to 97 s each on 4 vCPUs (AMD EPYC), summing to 2.9 min.", "r²SCAN+U relaxation, 7 runs (spin-polarised): from 16 s (12 atoms, 6×6×6 k-mesh, 2 steps) to 3.5 min (48 atoms, 45 k-points, 6 steps) on 16 vCPUs, summing to 8.9 min.", "r²SCAN+U single point with band energies, 5 runs (12 atoms, 8×8×8 k-mesh, spin-polarised): from 23 s (bands at 10 k-points) to 72 s (bands at 756 k-points) on 16 vCPUs (AMD EPYC), summing to 3.1 min.", "r²SCAN+U single point with density of states (12 atoms, 5×5×5 k-mesh, 10×10×10 k-mesh for the density of states, spin-polarised): 31 s on 16 vCPUs (AMD EPYC).", "r²SCAN+U+SOC single point with density of states (12 atoms, 5×5×5 k-mesh, 10×10×10 k-mesh for the density of states): 2.5 min on 16 vCPUs (AMD EPYC).", "r²SCAN+U+SOC single point with band energies (12 atoms, 5×5×5 k-mesh, bands at 20 k-points): 72 s on 16 vCPUs (AMD EPYC).", "Together these used 6.7 vCPU-hours."]}}